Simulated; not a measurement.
{"material": "amorphous SiO₂/largely crystalline HfO₂ with an oxide layer of 75% Na and 25% Ga", "family": "dipole layers between amorphous silica and largely crystalline hafnia", "design": {"dopant": "Ga", "codopant": "Na", "share": 75}, "added_cations_1e14_per_cm2": {"Ga": 1.81, "Na": 5.44}, "method": "Learned potentials made this structure. NEP89 quenched the two films, and PET-MAD relaxed them, and then, with every mass set to 25 u, melted the middle of the stack at 5000 K, held it at 3200 K for 4.5 ps, cooled it to 1400 K in 9 ps and then to 100 K, and relaxed it. r²SCAN at 500 eV (PAW, Γ point, dipole correction) then relaxed it for up to 12 steps, towards 0.12 eV/Å. Atoms tagged 0 stayed where the potentials put them, and those tagged 2 moved as one body. The undoped stacks' and crystalline oxides' values were calculated beforehand in the DFT code, with the same PAW files. A threshold shift is the vacuum step of a blank, which is the same stack with a layer of HfO₂, less this stack's.", "check_against_measurements": "This method missed its check: for six elements, differences between mean shifts were 0.32 V off, where 0.25 was allowed and predicting no change gives 0.44. That supports a large change's direction, and not its size. The other quantities are unchecked. No measured shift was compared for Ga. No measured shift was compared for Na.", "limits": "There is no silicon channel, gate metal or fixed charge, and the layer was put at the interface by hand. The potentials have no explicit long-range electrostatics. PET-MAD's energies favour large dipoles more than r²SCAN's do, so it probably exaggerates differences between layers. The slab's free faces can set its gap. The melt's height is fixed by an assumed volume for each oxide, which the added thickness mostly repeats.", "note": "This is one small glass. Its step scatters from glass to glass by 0.6 to 1.2 V, depending on the layer, so only the mean of many is a prediction. A state's shares are as the DFT code divides it among the atoms, and another division would give other shares.", "zero_of_the_shifts": "The blank only adds HfO₂ to HfO₂, which should shift nothing, yet its vacuum step lies 0.26 ± 0.05 V from that of the stack with no layer, for an unknown cause. So the zero of these shifts is unsure by about that much, and those from the blank were mostly more negative than the measured ones.", "threshold_shift_of_all_cells_V": {"mean": -1.174, "standard_error": 0.081, "cells": 125, "mean_from_the_stack_with_no_layer": -0.91}, "r2SCAN": {"vacuum_step_hafnia_less_silica_eV": -0.334, "slab_gap_eV": 4.387, "highest_filled_state_shares": {"O": 0.95, "Si": 0.0, "Hf": 0.04, "Ga": 0.0, "Na": 0.0}, "lowest_empty_state_shares": {"O": 0.62, "Si": 0.13, "Hf": 0.11, "Ga": 0.05, "Na": 0.09}, "threshold_shift_V": -0.811, "largest_force_left_eV_per_angstrom": 0.096, "dopants": {"Ga": {"effective_coordination_number": 3.97, "oxygen_bond_angstrom": 1.864, "share_of_its_oxygens_on_Si": 0.5, "share_of_its_oxygens_on_Hf": 0.5}, "Na": {"effective_coordination_number": 4.66, "oxygen_bond_angstrom": 2.358, "share_of_its_oxygens_on_Si": 0.56, "share_of_its_oxygens_on_Hf": 0.68}}, "Si_O_Si_bridges": 40, "oxygens_on_one_Si": 16, "O_O_bonds": 0}, "structure_from_the_learned_potentials": {"cell_angstrom": [10.5, 10.5, 28.0], "elements": "O O O O O O O O O Si O O Si Si O Si Si Si O O O O O O O Si O O O O O Si O O O O O O O O O O Si Si Si O Si O O O Si O O O Si Si O O Si Si Si O Si O Si Si O O Si O Si Si O Hf O O Hf Hf Hf O O Hf Hf O O O O Hf O O O O Hf Hf Hf Hf Hf O O O O Hf Hf O O O Hf O Hf O O O Hf Hf O O Hf O O Hf O Hf O O O Hf Hf O O O O O O Hf O O O O O O O O O O Ga O O Na O Ga O O Na Na Na Na O Na", "tags": "01101110110101000101001000100111001000011100110111111101000100000100111121112212122111121122111111222112222212221121222222121221111122122212111111111111111111", "positions_angstrom": [[2.528, 2.356, 7.679], [2.659, 8.174, 10.824], [0.084, 8.25, 9.972], [9.384, 2.866, 5.406], [4.106, 4.662, 12.326], [1.448, 2.264, 10.02], [10.014, 1.813, 13.73], [5.701, 1.542, 8.064], [6.793, 3.77, 12.351], [1.53, 7.516, 9.885], [9.777, 0.232, 5.676], [7.301, 7.984, 10.33], [1.121, 2.605, 8.453], [8.642, 5.608, 15.339], [4.651, 5.591, 5.136], [5.046, 5.304, 8.29], [5.757, 1.38, 6.451], [10.182, 9.763, 9.551], [10.267, 6.33, 7.491], [4.437, 6.583, 14.478], [6.161, 8.542, 7.794], [0.676, 4.146, 8.296], [3.23, 0.25, 10.915], [8.3, 8.687, 6.124], [2.06, 7.514, 8.277], [2.782, 2.344, 6.06], [7.743, 1.333, 12.423], [6.246, 7.569, 5.351], [6.214, 5.723, 7.258], [9.222, 0.045, 10.538], [1.101, 6.078, 10.516], [10.104, 5.616, 11.022], [2.756, 3.814, 5.372], [6.211, 10.37, 5.977], [5.519, 1.922, 10.795], [10.495, 1.789, 7.611], [9.468, 9.701, 8.13], [2.093, 6.323, 5.967], [4.251, 1.66, 5.838], [4.956, 9.097, 10.076], [1.201, 10.399, 9.382], [9.213, 6.701, 11.802], [6.706, 8.83, 6.297], [8.045, 3.649, 5.992], [3.821, 9.235, 11.275], [2.089, 4.869, 14.24], [3.29, 5.213, 5.955], [8.444, 8.843, 12.891], [10.315, 4.325, 11.951], [5.113, 6.596, 9.302], [6.973, 2.407, 11.521], [5.433, 3.961, 9.062], [7.586, 2.658, 9.952], [10.15, 9.395, 15.105], [1.117, 7.121, 7.006], [3.236, 3.925, 13.442], [1.428, 1.684, 5.411], [7.371, 4.934, 5.164], [9.78, 4.975, 8.258], [1.701, 0.773, 10.694], [6.162, 5.963, 5.653], [6.855, 2.518, 6.016], [9.676, 9.382, 6.559], [8.59, 4.231, 7.432], [10.389, 1.69, 5.98], [5.958, 8.012, 9.374], [3.717, 4.89, 7.485], [0.492, 8.458, 6.314], [7.881, 7.629, 11.861], [9.216, 5.25, 9.716], [6.058, 2.517, 9.362], [8.779, 8.683, 14.536], [3.469, 9.099, 22.864], [3.612, 5.369, 15.816], [10.457, 2.66, 18.455], [5.028, 5.452, 17.124], [1.72, 2.698, 22.434], [1.72, 7.948, 22.431], [0.419, 3.553, 13.609], [6.972, 6.658, 22.8], [3.454, 2.697, 18.369], [3.469, 5.284, 21.333], [5.22, 7.947, 22.432], [7.542, 9.341, 15.315], [7.203, 5.078, 14.856], [5.19, 0.395, 17.254], [6.983, 5.534, 19.244], [10.473, 0.034, 21.333], [8.99, 8.508, 17.746], [2.785, 9.065, 15.32], [10.468, 3.849, 22.857], [5.219, 9.414, 21.044], [1.76, 1.663, 18.712], [5.143, 1.675, 18.759], [5.185, 6.556, 18.746], [10.409, 9.833, 17.236], [5.836, 5.217, 13.308], [6.67, 7.911, 18.369], [10.471, 6.66, 22.8], [3.471, 1.409, 22.806], [1.72, 4.163, 21.042], [6.878, 9.559, 17.251], [3.418, 9.557, 17.219], [8.722, 9.418, 21.04], [1.722, 1.436, 20.852], [8.723, 6.689, 20.846], [8.72, 2.696, 22.427], [10.471, 9.101, 22.858], [8.658, 1.653, 18.747], [6.967, 3.847, 22.853], [5.217, 1.435, 20.846], [6.971, 1.408, 22.797], [8.554, 6.775, 18.67], [1.884, 6.797, 18.675], [5.22, 6.686, 20.848], [8.634, 0.588, 17.057], [5.218, 2.697, 22.427], [8.719, 4.166, 21.039], [8.726, 1.438, 20.844], [10.469, 5.283, 21.332], [1.722, 6.685, 20.848], [6.97, 0.031, 21.331], [10.439, 0.186, 19.155], [3.47, 3.85, 22.859], [1.987, 5.872, 16.882], [6.969, 5.283, 21.332], [3.47, 0.032, 21.337], [10.477, 6.001, 19.087], [5.157, 8.74, 16.211], [3.71, 7.962, 18.422], [3.42, 5.565, 19.3], [3.393, 0.223, 19.186], [1.723, 9.412, 21.04], [8.721, 7.95, 22.428], [7.03, 0.165, 19.186], [3.47, 6.658, 22.804], [10.47, 1.408, 22.803], [5.218, 4.164, 21.037], [1.351, 8.502, 17.695], [6.97, 9.099, 22.857], [6.919, 2.643, 18.429], [4.379, 3.837, 14.675], [9.848, 4.565, 15.0], [8.628, 5.678, 16.974], [4.353, 8.449, 14.539], [9.057, 7.082, 14.775], [1.709, 0.539, 17.035], [0.135, 4.503, 17.258], [2.271, 2.662, 13.174], [9.513, 0.802, 12.181], [6.661, 6.846, 12.565], [0.872, 0.448, 12.009], [1.56, 0.289, 14.211], [3.815, 0.123, 8.629], [6.818, 4.282, 17.04], [1.08, 7.421, 15.195], [4.315, 9.062, 12.775], [8.067, 1.244, 14.811]]}, "structure_after_r2SCAN": {"cell_angstrom": [10.5, 10.5, 28.0], "elements": "O O O O O O O O O Si O O Si Si O Si Si Si O O O O O O O Si O O O O O Si O O O O O O O O O O Si Si Si O Si O O O Si O O O Si Si O O Si Si Si O Si O Si Si O O Si O Si Si O Hf O O Hf Hf Hf O O Hf Hf O O O O Hf O O O O Hf Hf Hf Hf Hf O O O O Hf Hf O O O Hf O Hf O O O Hf Hf O O Hf O O Hf O Hf O O O Hf Hf O O O O O O Hf O O O O O O O O O O Ga O O Na O Ga O O Na Na Na Na O Na", "tags": "01101110110101000101001000100111001000011100110111111101000100000100111121112212122111121122111111222112222212221121222222121221111122122212111111111111111111", "positions_angstrom": [[2.528, 2.356, 7.679], [2.619, 8.159, 10.837], [0.063, 8.246, 9.963], [9.384, 2.866, 5.406], [3.857, 4.507, 12.126], [1.428, 2.265, 10.022], [9.764, 1.808, 13.63], [5.701, 1.542, 8.064], [6.573, 3.635, 12.371], [1.504, 7.506, 9.878], [9.777, 0.232, 5.676], [7.257, 7.961, 10.202], [1.121, 2.605, 8.453], [8.295, 5.651, 15.135], [4.651, 5.591, 5.136], [5.046, 5.304, 8.29], [5.757, 1.38, 6.451], [10.145, 9.755, 9.56], [10.267, 6.33, 7.491], [4.134, 6.597, 14.2], [6.161, 8.542, 7.794], [0.676, 4.146, 8.296], [3.14, 0.254, 10.951], [8.3, 8.687, 6.124], [2.06, 7.514, 8.277], [2.782, 2.344, 6.06], [7.534, 1.169, 12.371], [6.246, 7.569, 5.351], [6.214, 5.723, 7.258], [9.12, 0.013, 10.497], [1.04, 6.074, 10.51], [10.025, 5.632, 10.981], [2.756, 3.814, 5.372], [6.211, 10.37, 5.977], [5.39, 1.868, 10.71], [10.495, 1.789, 7.611], [9.468, 9.701, 8.13], [2.093, 6.323, 5.967], [4.251, 1.66, 5.838], [4.882, 9.12, 10.018], [1.147, 10.415, 9.391], [9.131, 6.713, 11.763], [6.706, 8.83, 6.297], [8.045, 3.649, 5.992], [3.771, 9.25, 11.239], [1.814, 4.832, 13.992], [3.29, 5.213, 5.955], [8.137, 8.832, 12.711], [10.165, 4.277, 11.824], [5.037, 6.609, 9.273], [6.808, 2.3, 11.524], [5.457, 3.973, 9.058], [7.522, 2.613, 10.012], [9.73, 9.49, 14.859], [1.117, 7.121, 7.006], [2.982, 3.83, 13.28], [1.428, 1.684, 5.411], [7.371, 4.934, 5.164], [9.78, 4.975, 8.258], [1.613, 0.776, 10.723], [6.162, 5.963, 5.653], [6.855, 2.518, 6.016], [9.676, 9.382, 6.559], [8.59, 4.231, 7.432], [10.389, 1.69, 5.98], [5.882, 8.022, 9.331], [3.717, 4.89, 7.485], [0.492, 8.458, 6.314], [7.734, 7.558, 11.732], [9.146, 5.29, 9.669], [6.031, 2.514, 9.351], [8.376, 8.725, 14.351], [2.997, 9.231, 22.545], [3.232, 5.441, 15.554], [9.998, 2.756, 18.112], [4.632, 5.61, 16.844], [1.248, 2.83, 22.115], [1.249, 8.079, 22.113], [0.158, 3.546, 13.518], [6.5, 6.79, 22.482], [2.984, 2.796, 18.016], [2.997, 5.415, 21.014], [4.748, 8.078, 22.114], [7.095, 9.351, 15.075], [6.856, 5.109, 14.677], [4.732, 0.472, 16.934], [6.514, 5.645, 18.93], [10.002, 0.166, 21.014], [8.554, 8.587, 17.434], [2.49, 9.118, 15.045], [9.996, 3.981, 22.538], [4.747, 9.546, 20.725], [1.297, 1.771, 18.395], [4.676, 1.777, 18.425], [4.741, 6.74, 18.443], [9.962, 9.935, 16.959], [5.546, 5.171, 13.117], [6.291, 8.062, 18.255], [9.999, 6.792, 22.481], [3.0, 1.541, 22.487], [1.249, 4.295, 20.723], [6.466, 9.632, 17.033], [2.978, 9.649, 16.984], [8.25, 9.55, 20.721], [1.25, 1.568, 20.533], [8.252, 6.82, 20.527], [8.248, 2.828, 22.108], [9.999, 9.233, 22.539], [8.197, 1.774, 18.438], [6.495, 3.979, 22.534], [4.745, 1.567, 20.527], [6.499, 1.54, 22.478], [8.107, 6.874, 18.404], [1.443, 6.906, 18.381], [4.748, 6.818, 20.53], [8.181, 0.674, 16.773], [4.746, 2.829, 22.108], [8.248, 4.298, 20.72], [8.254, 1.57, 20.525], [9.998, 5.414, 21.013], [1.251, 6.817, 20.53], [6.498, 0.163, 21.012], [9.985, 0.302, 18.848], [2.998, 3.982, 22.541], [1.595, 6.001, 16.568], [6.497, 5.415, 21.013], [2.998, 0.164, 21.019], [10.041, 6.098, 18.808], [4.773, 8.662, 16.147], [3.221, 8.118, 18.258], [2.976, 5.684, 18.976], [2.925, 0.351, 18.868], [1.251, 9.543, 20.721], [8.25, 8.082, 22.11], [6.563, 0.292, 18.877], [2.998, 6.79, 22.485], [9.999, 1.54, 22.485], [4.746, 4.296, 20.719], [0.916, 8.601, 17.362], [6.499, 9.231, 22.538], [6.449, 2.732, 18.103], [4.092, 3.853, 14.532], [9.517, 4.63, 14.781], [8.248, 5.72, 16.755], [4.108, 8.454, 14.409], [8.689, 7.133, 14.597], [1.265, 0.637, 16.712], [-0.24, 4.631, 17.02], [2.013, 2.559, 13.104], [9.344, 0.719, 12.155], [6.502, 6.695, 12.306], [0.722, 0.388, 11.978], [1.34, 0.433, 14.172], [3.8, 0.325, 8.74], [6.386, 4.425, 16.822], [0.705, 7.581, 14.965], [4.349, 9.101, 12.703], [7.683, 1.323, 14.63]]}, "run_times": ["melt and quench of 2 cells with the learned potential PET-MAD, 64 runs (158 atoms): 2,685 to 6,241 s each on 4 vCPUs (AMD EPYC, Intel Xeon).", "r²SCAN relaxation, 125 runs (158 atoms): 138 to 780 s each on 16 vCPUs (AMD EPYC, Intel Xeon).", "HSE06 single point, 4 runs (158 atoms): 514 to 1,085 s each on 16 vCPUs (AMD EPYC, Intel Xeon)."]}